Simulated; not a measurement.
{"formula": "Y2IrAl4Ge2", "space_group": "I4/mmm", "property": "electric field gradients and quadrupole couplings", "method": {"name": "r²SCAN", "program": "dft", "known_error": "These runs use's own PAW data, which differ from the ground state's."}, "notes": ["The gradients are for atoms at rest. Vzz is the tensor's principal value of largest size. A coupling is the size of eQVzz/h, for the isotope's tabulated quadrupole moment Q (Stone, IAEA, INDC(NDS)-0833, 2021).", "Spin–orbit coupling is left out, which can move the gradients at and beside Ir. In our tests it moved some heavy elements' by next to nothing, and Bi's in Bi₂Se₃ by over half."], "caution": "Some of these results are doubtful; see the notes after them.", "structure": {"cell": {"a": 4.205, "c": 19.559}, "sites": [["Y", "4e", 0, 0, 0.1845], ["Ir", "2a", 0, 0, 0], ["Al", "8g", 0, 0.5, 0.0683], ["Ge", "4e", 0, 0, 0.3362]], "relaxed_in": "r²SCAN", "starting_structure": "a guess, made by putting other elements into another crystal's structure, and relaxing or resizing it with learned potentials"}, "values": {"sites": {"Y": {"Vzz_1e21_V_per_m2": 0.28, "asymmetry": 0.0}, "Ir": {"Vzz_1e21_V_per_m2": 13.6, "asymmetry": 0.0, "Vzz_axis": "along c", "isotope": "191Ir", "quadrupole_coupling_size_MHz": 269, "highest_NQR_line_MHz": 134}, "Al": {"Vzz_1e21_V_per_m2": 4.57, "asymmetry": 0.93, "isotope": "27Al", "quadrupole_coupling_size_MHz": 16.2, "highest_NQR_line_MHz": 4.33}, "Ge": {"Vzz_1e21_V_per_m2": -0.64, "asymmetry": 0.0, "isotope": "73Ge", "quadrupole_coupling_size_MHz": 3.05, "highest_NQR_line_MHz": 0.509}}}, "ground_state": {"method": "r²SCAN", "program": "dft", "energy_above_hull_meV_per_atom": 0, "magnetic_order": "none"}, "notes_on_the_results": {"notes": ["By Löwdin's projections in the DFT code, Ir's d orbitals hold 8.24 electrons, and dxy + dx²−y² − (dxz + dyz)/2 − dz² is +0.01, with z along the axis of Vzz. These counts move charge from anions to cations, so they compare only between sites with like neighbours, and to about 0.03 electron. A positive imbalance makes Vzz more positive, but uneven p orbitals, which aren't counted, often outweigh it.", "The gradient at Ir is less sure than the known error says.", "At Y, Al and Ge, a coarser mesh of k-points may change the gradient by up to a quarter, or by 0.04 × 10²¹ V/m² where it is small.", "Where the asymmetry is near 1, Vzz's sign and axis say little."]}, "run_times": {"this_property": ["r²SCAN single point with electric field gradients (9 atoms, 2,352 k-points): 54 s on 4 vCPUs (Intel Xeon).", "r²SCAN single point with electric field gradients on a coarser k-mesh as a check (9 atoms, 1,125 k-points): 26 s on 4 vCPUs (Intel Xeon).", "r²SCAN single point (9 atoms, 576 k-points): 15 s on 4 vCPUs (AMD EPYC).", "Together these used 6.3 vCPU-minutes."]}}